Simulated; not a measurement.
{"formula": "YbHf2H7", "space_group": "I4mm", "property": "Bader charges", "method": {"name": "r²SCAN, with Bader's analysis of the density", "program": "our DFT code", "known_error": "In our tests on over 100 crystals, our DFT code's and VASP's mean charges of an element differed by 0.01 e in the median, and by about 0.3 e at most, in perchlorates, where our DFT code's match a calculation with all the electrons."}, "notes": ["Sites are numbered by element in the order of the structure's list, and are given only where an element's atoms differ by 0.05 e or more.", "A Bader charge is not an oxidation state: in a salt it's usually smaller, and in an alloy it also counts how the atoms share the space.", "Our own script averages the atoms' charges, and gives any maximum of the density on a bond between two like atoms of a non-metal or metalloid to those atoms.", "Electrons between the atoms, as in an electride, count as an atom's unless the density has a maximum there.", "The values leave out spin–orbit coupling.", "The remaining notes are on the crystal's structure and ground state.", "r²SCAN binds trivalent Yb too weakly, by about 0.6 eV for each Yb atom beyond its usual error, and divalent YbCl₂ by 0.4, in our tests against measurement. It also puts Yb's filled 4f levels too high, which narrows the gap of a compound of divalent Yb or closes it."], "values": {"mean_charges_e": {"Yb": 1.49, "Hf": 1.77, "H": -0.72}, "charges_of_unlike_sites_e": {"Hf1": 1.72, "Hf2": 1.81, "H1": -0.6, "H2": -0.67, "H3": -0.83, "H4": -0.71}, "mean_basin_volumes_Å3": {"Yb": 13.8, "Hf": 13.4, "H": 6.4}}, "structure": {"cell": {"a": 3.36, "c": 15.136}, "sites": [["Yb", "2a", 0, 0, 0], ["Hf", "2a", 0, 0, 0.3253], ["Hf", "2a", 0, 0, 0.6689], ["H", "2a", 0, 0, 0.5181], ["H", "4b", 0, 0.5, 0.1013], ["H", "4b", 0, 0.5, 0.2485], ["H", "4b", 0, 0.5, 0.4006]], "relaxed_in": "r²SCAN", "starting_structure": "a guess, made by putting other elements into another crystal's structure, and relaxing or resizing it with learned potentials"}, "ground_state": {"method": "r²SCAN", "program": "our DFT code", "energy_above_hull_meV_per_atom": 0, "magnetic_order": "none"}, "notes_on_the_results": {"notes": ["The remaining notes are on the crystal's structure and ground state.", "Spin–orbit coupling takes the ground state's density of states at the Fermi level from 0.07 to 0.21 per eV per atom."]}, "run_times": {"this_property": ["Our DFT code, r²SCAN single point with Bader charges (10 atoms, 1,125 k-points): 35 s on 4 vCPUs (Intel Xeon)."]}}